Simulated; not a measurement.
{"formula": "BaMgBiH", "space_group": "P3m1", "property": "Bader charges", "method": {"name": "r²SCAN+rVV10, with Bader's analysis of the density", "program": "our DFT code", "known_error": "In our tests on over 100 crystals, our DFT code's and VASP's mean charges of an element differed by 0.01 e in the median, and by about 0.3 e at most, in perchlorates, where our DFT code's match a calculation with all the electrons."}, "notes": ["A Bader charge is not an oxidation state: in a salt it's usually smaller, and in an alloy it also counts how the atoms share the space.", "Our own script averages the atoms' charges, and gives any maximum of the density on a bond between two like atoms of a non-metal or metalloid to those atoms.", "The values leave out spin–orbit coupling.", "The remaining notes are on the crystal's structure and ground state.", "Without spin–orbit coupling, the gap in r²SCAN+rVV10 of a compound of Pb, Bi or Po can be far wider than the real one, as it is in PbTe and Bi₂Te₃.", "With spin–orbit coupling a gap in r²SCAN+rVV10 is usually too narrow, so it needn't be nearer the real one than the gap without."], "values": {"mean_charges_e": {"Ba": 1.34, "Mg": 1.52, "Bi": -2.05, "H": -0.81}, "mean_basin_volumes_Å3": {"Ba": 29.1, "Mg": 7.6, "Bi": 55.4, "H": 13.4}}, "structure": {"cell": {"a": 4.815, "c": 5.253}, "sites": [["Ba", "1a", 0, 0, 0], ["Mg", "1b", "1/3", "2/3", 0.4356], ["Bi", "1c", "2/3", "1/3", 0.5464], ["H", "1b", "1/3", "2/3", 0.0745]], "relaxed_in": "r²SCAN+rVV10", "starting_structure": "a calculated one from the Alexandria database"}, "ground_state": {"method": "r²SCAN+rVV10", "program": "our DFT code", "energy_above_hull_meV_per_atom": 0, "magnetic_order": "none"}, "run_times": {"this_property": ["Our DFT code, r²SCAN+rVV10 single point with Bader charges (4 atoms, 448 k-points): 6 s on 4 vCPUs (AMD EPYC)."]}}